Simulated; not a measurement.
{"formula": "SrAl2S4", "space_group": "Fddd", "property": "surface energy and band edges", "of": {"face": "(0 1 1)", "terminations": ["S, with 2 S at 0.21 Å and S at 0.29 Å beneath it as cut", "S, with 2 S at 0.23 Å and S at 0.33 Å beneath it as cut"]}, "method": {"name": "r²SCAN on a slab, with HSE06 for the band edges that are marked so", "program": "dft", "known_error": "In our tests on ten faces, ionisation energies were on average 0.4 eV off in HSE06 and 0.8 in r²SCAN, and up to 1.1 and 1.7 too low (MgO), and seven faces' affinities 0.3 and 0.4 eV off on average, and up to 0.9 and 1.2; the surface energy is untested."}, "notes": ["The band edges are the crystal's own, and leave out the face's states in the gap, which either side may hold.", "The cut breaks 8.9 Sr–S (3.11 to 3.15 Å) and 2.2 Al–S (2.27 Å) bonds per nm², for the two new faces together.", "The slab's two sides differ, so its energy and stress are their means, and any pair of numbers is in the order of the terminations.", "The slab is bare and stoichiometric. A learned potential (PET-OMat) chose its cut and starting positions, from which r²SCAN relaxed it, with its middle held. A reconstruction may have been missed.", "The remaining notes are on the crystal's structure and ground state.", "The gap in r²SCAN is typically 20 to 30% too narrow, by our tests."], "caution": "Some of these results are doubtful; see the notes after them.", "values": {"mean_surface_energy_J_per_m2": 0.49, "ionisation_energy_eV": [7.06, 7.15], "electron_affinity_eV": [2.9, 2.99], "ionisation_energy_hse06_eV": [7.46, 7.55], "electron_affinity_hse06_eV": [2.65, 2.74], "filled_surface_states_above_valence_top_eV": 0.85, "mean_tensile_surface_stress_averaged_over_directions_N_per_m": 0.7, "outer_atoms_move_out_from_slab_middle_A": [{"S": -0.32}, {"S": -0.34}]}, "structure": {"origin_choice": 2, "cell": {"a": 12.174, "b": 20.55, "c": 21.04}, "sites": [["Sr", "8a", 0.125, 0.125, 0.125], ["Sr", "8b", 0.125, 0.125, 0.625], ["Sr", "16g", 0.125, 0.125, 0.3736], ["Al", "32h", 0.084, 0.303, 0.2499], ["Al", "32h", 0.1219, 0.2627, 0.7504], ["S", "32h", 0.0007, 0, 0.9189], ["S", "32h", 0.0009, 0.2503, 0.6693], ["S", "32h", 0.0097, 0.3459, 0.4992], ["S", "32h", 0.014, 0.0747, 0.7507]], "relaxed_in": "r²SCAN", "starting_structure": "a calculated one from the Materials Project", "slab": {"atoms": 168, "thickness_A": 22.1, "surface_cell": {"a": 12.17, "b": 14.71, "gamma": 90.0}}}, "ground_state": {"method": "r²SCAN", "program": "dft", "energy_above_hull_meV_per_atom": 0, "magnetic_order": "none"}, "notes_on_the_results": {"notes": ["Relaxing forms new Al–S bonds of 2.48 Å in place of severed ones.", "It moves S atoms by up to 1.5 Å, so the values are of a face that has rearranged, and may no longer end as it was cut."]}, "run_times": {"this_property": ["The learned potential PET-OMat, first guess at the structure, which DFT may not use (56 atoms): 10 s on 4 vCPUs (AMD EPYC).", "The learned potential PET-OMat, screening and relaxations of candidate slabs, 4 runs: from 49 s (at most 128 atoms, 1 face) to 7.5 min (at most 200 atoms, 5 faces) on 16 vCPUs, summing to 17 min.", "r²SCAN single point, 21 runs: from 12 s (56 atoms, 12 k-points) to 2.2 min (168 atoms, 4 k-points, cell with vacuum) on 16 vCPUs (AMD EPYC), summing to 13 min.", "r²SCAN single point, 2 runs (56 atoms, 1 k-point, cell with vacuum): 26 s each on 4 vCPUs (AMD EPYC).", "r²SCAN relaxation in a fixed cell, 10 runs (4 k-points, cell with vacuum): from 30 s (56 atoms, 6 steps) to 2.9 min (168 atoms, 5 steps) on 16 vCPUs (AMD EPYC), summing to 12 min.", "r²SCAN single point with band energies, 6 runs: from 13 s (56 atoms, 9 k-points, bands at 1 k-point) to 6.4 min (168 atoms, 4 k-points, bands at 12 k-points, cell with vacuum) on 16 vCPUs (AMD EPYC), summing to 18 min.", "r²SCAN single point with band energies (56 atoms, 4 k-points, bands at 1 k-point): 22 s on 4 vCPUs (AMD EPYC).", "HSE06 single point with band energies (56 atoms, 4 k-points, bands at 1 k-point): 30 s on 32 vCPUs (AMD EPYC).", "HSE06 single point, 5 runs (cell with vacuum): from 37 s (56 atoms, 1 k-point) to 1.9 min (56 atoms, 4 k-points) on 16 vCPUs (AMD EPYC), summing to 6.3 min.", "Together these used 18 vCPU-hours.", "These runs were for 5 cuts of its faces together."]}}